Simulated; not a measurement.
{"conductor": "MoSi2 (C11b)", "space_group": "I4/mmm (139)", "shape": "a free-standing (110) film", "atoms_in_the_bare_cut's_repeat": "Mo13Si26", "cover_on_the_upper_face": "O", "nominal_thickness_nm_at_r²SCAN's_lattice": 2.94, "series": ["The (110) films of MoSi2 (C11b), with O on the upper face", "Covers on the 2.94 nm (110) film of MoSi2 (C11b)"], "about": "The ballistic conductance counts the channels that are open along the current, with the atoms at rest. It's the most that this perfect periodic structure could pass, with ideal contacts, and isn't a resistivity: a real line conducts far less once it's longer than a mean free path, and roughness can scatter its surface's states most.", "method": "Plane-wave PAW DFT in VASP, in r²SCAN, PBEsol and RPBE, at 450 eV, with the datasets O, Si and Mo_pv, about 13 Å of vacuum and no dipole correction. The structure is r²SCAN's, and in PBEsol and RPBE it's scaled evenly to that method's own bulk volume, without being relaxed again. The self-consistent run, which gives the work function, has a Gaussian smearing of 0.06 eV, and k-points that span 60 Å or more. In its fixed potential we took the bands and their slopes at 604 k-points in r²SCAN, on a mesh that is 2 times as fine near the Fermi level. Our own script then continued each level linearly across its cell of that mesh, found the chemical potential at 300 K, and averaged the number of open channels over the electrons' energies. The bulk's values are calculated likewise, along the same direction. The nominal thickness is that of a layer that holds the conductor's atoms at the bulk's mean volume for an atom. The adsorption energy is over the bare film and half of a molecule of O2, at 0 K and with no zero-point energy, so a negative one binds. 1 fΩ m² is 10⁻¹⁵ Ω m², and one quantum is 77.5 µS.", "structure_found_by": "It's a flat cut through the crystal. It keeps r²SCAN's bulk lattice along its plane, in the shortest repeat. PBEsol relaxed all its atoms, both as cut and from a shaken start with no symmetry. The shaken one ended no lower, to within 11 meV, so r²SCAN then relaxed the other. Longer repeats and other packings weren't searched, so it needn't be the lowest form, and a real film might reconstruct or break up. One O atom in each repeat was then set on the upper face at 6 places in turn, and the whole film was shaken and relaxed in PBEsol. Those ended up to 0.98 eV apart, and r²SCAN relaxed the lowest, in any symmetry that it nearly had and that cost it no energy. It did the same for the next that was over 0.02 eV higher, and this is the lower of the two. Other coverages, other orders and starts beneath the face weren't tried. The cover has one atom in each repeat of the bare film, or 5.6 per nm². It's perfectly ordered, so it changes the bands but scatters nothing. Its atoms lie 4.5 Å apart, in rows that are 3.9 Å apart and run at 0° to [1-1-1] and 60° to [1-10]. r²SCAN's relaxation has 0.1 eV of smearing, and k-points that span 40 Å or more. With those it also tried a start with parallel moments and one with mixed signs. No moment of 0.1 μB stayed that lowers the cell by 3 meV, so the final runs start with no spin.", "tests": "Our sums gave free electrons' exact conductance within 1% in one, two and three dimensions, but they can miscount at a node or a small gap, usually upwards, unless the mesh there is very fine. Several metals' bulk conductances are within about 1% of those that a second code, our DFT code, gave by another method, and CoSi's and CuAl2's within 3%. A finer mesh moved most tested bulks' by at most about 1%. In seven films, of Cu, Ru, Mo, NiAl, MoP, CoSi and NbAs, a cutoff of 600 eV, 5 Å more vacuum, denser k-points or a finer mesh for the bands moved r²SCAN's conductance by at most 1.1%, its excess energy by 0.4% and its work function by 0.03 eV (0.7%). ", "lab_check": "The conductance hasn't been checked against measurements. The work functions missed our check, on 24 clean faces of ten elements, in films of 1.5 nm or more, against Derry, Kern and Worth's recommended values (as arXiv:1902.07811 quotes them). On average r²SCAN's were 0.28 eV (5.9%) off, PBEsol's 0.20 eV (4.2%) and RPBE's 0.41 eV (8.7%), mostly too low, where our mark was 5%. Their changes between faces were 38 to 43% off, against a mark of 35%, though about 89% had the right sign.", "results": {"r²SCAN": {"ballistic_conductance_along": {"[1-1-1]": {"in_quanta_of_2e2_over_h_per_nm_of_width": 7.43, "per_area_of_the_cross_section_per_fOhm_m2": 0.195, "the_bulk's_per_fOhm_m2": 0.135, "over_the_bulk's": 1.45, "over_the_bare_film's": 0.92, "quanta_with_the_chemical_potential_shifted_by_eV": {"-0.2": 5.56, "-0.1": 5.7, "+0.1": 8.71, "+0.2": 8.79}, "conductivity_over_the_bulk's_if_all_states_had_one_lifetime": 0.965}, "[1-10]": {"in_quanta_of_2e2_over_h_per_nm_of_width": 6.97, "per_area_of_the_cross_section_per_fOhm_m2": 0.183, "the_bulk's_per_fOhm_m2": 0.113, "over_the_bulk's": 1.63, "over_the_bare_film's": 0.866, "quanta_with_the_chemical_potential_shifted_by_eV": {"-0.2": 5.44, "-0.1": 5.01, "+0.1": 8.63, "+0.2": 8.39}, "conductivity_over_the_bulk's_if_all_states_had_one_lifetime": 1.03}}, "density_of_states_at_the_chemical_potential_per_eV_and_atom_of_the_conductor": 0.163, "the_bulk's_density_of_states": 0.0679, "mean_of_the_two_faces'_work_functions_eV": 4.34, "adsorption_energy_eV_per_atom": -3.21}, "PBEsol": {"lengths_scaled_by": 0.9975, "ballistic_conductance_along": {"[1-1-1]": {"in_quanta_of_2e2_over_h_per_nm_of_width": 8.38, "per_area_of_the_cross_section_per_fOhm_m2": 0.221, "the_bulk's_per_fOhm_m2": 0.156, "over_the_bulk's": 1.42, "over_the_bare_film's": 0.927, "quanta_with_the_chemical_potential_shifted_by_eV": {"-0.2": 6.51, "-0.1": 6.52, "+0.1": 9.65, "+0.2": 10.0}, "conductivity_over_the_bulk's_if_all_states_had_one_lifetime": 0.975}, "[1-10]": {"in_quanta_of_2e2_over_h_per_nm_of_width": 7.75, "per_area_of_the_cross_section_per_fOhm_m2": 0.204, "the_bulk's_per_fOhm_m2": 0.122, "over_the_bulk's": 1.68, "over_the_bare_film's": 0.837, "quanta_with_the_chemical_potential_shifted_by_eV": {"-0.2": 6.42, "-0.1": 5.64, "+0.1": 9.06, "+0.2": 9.03}, "conductivity_over_the_bulk's_if_all_states_had_one_lifetime": 1.11}}, "density_of_states_at_the_chemical_potential_per_eV_and_atom_of_the_conductor": 0.181, "the_bulk's_density_of_states": 0.0801, "mean_of_the_two_faces'_work_functions_eV": 4.47, "adsorption_energy_eV_per_atom": -3.25}, "RPBE": {"lengths_scaled_by": 1.0085, "ballistic_conductance_along": {"[1-1-1]": {"in_quanta_of_2e2_over_h_per_nm_of_width": 7.85, "per_area_of_the_cross_section_per_fOhm_m2": 0.205, "the_bulk's_per_fOhm_m2": 0.145, "over_the_bulk's": 1.41, "over_the_bare_film's": 0.923, "quanta_with_the_chemical_potential_shifted_by_eV": {"-0.2": 6.36, "-0.1": 6.09, "+0.1": 9.11, "+0.2": 9.48}, "conductivity_over_the_bulk's_if_all_states_had_one_lifetime": 0.955}, "[1-10]": {"in_quanta_of_2e2_over_h_per_nm_of_width": 7.15, "per_area_of_the_cross_section_per_fOhm_m2": 0.186, "the_bulk's_per_fOhm_m2": 0.116, "over_the_bulk's": 1.61, "over_the_bare_film's": 0.856, "quanta_with_the_chemical_potential_shifted_by_eV": {"-0.2": 6.37, "-0.1": 5.27, "+0.1": 8.57, "+0.2": 8.38}, "conductivity_over_the_bulk's_if_all_states_had_one_lifetime": 1.03}}, "density_of_states_at_the_chemical_potential_per_eV_and_atom_of_the_conductor": 0.182, "the_bulk's_density_of_states": 0.0802, "mean_of_the_two_faces'_work_functions_eV": 4.27, "adsorption_energy_eV_per_atom": -2.8}}, "agreement_on_the_conductance_per_area": {"[1-1-1]": {"range_across_methods_as_percent_of_their_mean": 12, "it_is": "above the bulk's in every method"}, "[1-10]": {"range_across_methods_as_percent_of_their_mean": 11, "it_is": "above the bulk's in every method"}}, "inside_the_film": {"about": "In r²SCAN. The shares of the conductance along [1-1-1] weigh each state by its projections on the atoms' spheres, which favour d orbitals.", "layers": 13, "spacings_of_the_top_layers_in_the_bulk_and_here_A": [[2.265, 2.229], [2.265, 2.265], [2.265, 2.264]], "the_cover": {"atoms_per_nm2": 5.6, "height_over_the_conductor's_highest_atom_A": 1.17, "bonds_within_1.25_times_its_shortest_A": {"Si": [1.81, 1.81], "Mo": [2.21]}, "percent_of_the_conductance": 2.1}, "percent_of_the_conductance_by_layer_from_the_top": [["MoSi2", 18.9], ["MoSi2", 5.9], ["MoSi2", 4.6], ["MoSi2", 4.5], ["MoSi2", 4.1], ["MoSi2", 3.8], ["MoSi2", 3.7], ["MoSi2", 3.9], ["MoSi2", 4.2], ["MoSi2", 4.7], ["MoSi2", 5.2], ["MoSi2", 5.9], ["MoSi2", 28.5]], "surface_states": {"about": "States with over three quarters of their weight within 5 Å of the outermost atoms. We haven't tested which of them are topological.", "percent_of_the_conductance": 44, "percent_of_the_atoms_that_lie_there": 40}}, "structure_in_r²SCAN": {"repeat_A": [[4.5187, 0.0, 0.0], [2.2478, 3.9199, 0.0]], "currents'_directions": {"[1-1-1]": [1.0, 0.0, 0.0], "[1-10]": [0.501, -0.865, 0.0]}, "atoms_A": [["Si", 4.435, 2.579, 7.537], ["Si", 2.232, 1.303, 7.537], ["Mo", -0.05, -0.019, 7.618], ["Si", 1.062, 0.625, 9.769], ["Si", 5.605, 3.257, 9.769], ["Mo", 3.334, 1.941, 9.813], ["Si", 4.453, 2.59, 12.052], ["Si", 2.214, 1.293, 12.052], ["Mo", -0.05, -0.019, 12.06], ["Si", 1.067, 0.628, 14.316], ["Si", 5.6, 3.254, 14.316], ["Mo", 3.333, 1.941, 14.321], ["Si", 4.449, 2.588, 16.583], ["Si", 2.218, 1.295, 16.583], ["Mo", -0.05, -0.018, 16.585], ["Si", 1.064, 0.628, 18.849], ["Si", 5.601, 3.256, 18.849], ["Mo", 3.333, 1.942, 18.85], ["Si", 4.447, 2.588, 21.115], ["Si", 2.218, 1.297, 21.115], ["Mo", -0.05, -0.018, 21.115], ["Si", 1.064, 0.628, 23.38], ["Si", 5.602, 3.257, 23.38], ["Mo", 3.333, 1.942, 23.381], ["Si", 4.448, 2.587, 25.646], ["Si", 2.218, 1.295, 25.646], ["Mo", -0.05, -0.019, 25.646], ["Si", 1.067, 0.627, 27.911], ["Si", 5.601, 3.253, 27.911], ["Mo", 3.334, 1.94, 27.911], ["Si", 4.45, 2.587, 30.177], ["Si", 2.217, 1.294, 30.177], ["Mo", -0.049, -0.02, 30.171], ["Si", 1.051, 0.638, 32.442], ["Si", 5.599, 3.272, 32.442], ["Mo", 3.324, 1.957, 32.435], ["Si", 4.518, 2.485, 34.699], ["Si", 2.273, 1.184, 34.699], ["Mo", -0.005, -0.096, 34.608], ["O", 3.151, 2.255, 35.871]]}, "run_times": ["r²SCAN relaxation of a bulk crystal, in VASP, 2 runs (3 atoms): 66 to 120 s each on 16 vCPUs (AMD EPYC).", "r²SCAN bands of a bulk crystal, in VASP (3 atoms): 1,870 s on 32 vCPUs (AMD EPYC).", "PBEsol relaxation of a bulk crystal, in VASP, 2 runs (3 atoms): 22 to 82 s each on 16 vCPUs (AMD EPYC).", "PBEsol bands of a bulk crystal, in VASP (3 atoms): 636 s on 32 vCPUs (AMD EPYC).", "RPBE relaxation of a bulk crystal, in VASP, 2 runs (3 atoms): 21 to 88 s each on 16 vCPUs (AMD EPYC).", "RPBE bands of a bulk crystal, in VASP (3 atoms): 575 s on 32 vCPUs (AMD EPYC).", "PBEsol relaxation of a film, in VASP, 10 runs (39 to 40 atoms): 554 to 4,520 s each on 32 vCPUs (AMD EPYC, Intel Xeon).", "r²SCAN relaxation of a film, in VASP, 3 runs (39 to 40 atoms): 4,366 to 6,618 s each on 32 vCPUs (AMD EPYC).", "r²SCAN single point of a film, in VASP, 7 runs (39 to 40 atoms): 857 to 9,392 s each on 32 vCPUs (AMD EPYC, Intel Xeon).", "r²SCAN bands of a film, in VASP, 2 runs (39 to 40 atoms): 17,538 to 21,643 s each on 32 vCPUs (AMD EPYC, Intel Xeon).", "r²SCAN single point of a bulk crystal, in VASP (3 atoms): 159 s on 16 vCPUs (Intel Xeon).", "PBEsol bands of a film, in VASP, 2 runs (39 to 40 atoms): 8,519 to 16,026 s each on 32 vCPUs (AMD EPYC, Intel Xeon).", "PBEsol single point of a bulk crystal, in VASP (3 atoms): 127 s on 16 vCPUs (AMD EPYC).", "RPBE bands of a film, in VASP, 2 runs (39 to 40 atoms): 8,714 to 11,385 s each on 32 vCPUs (AMD EPYC, Intel Xeon).", "RPBE single point of a bulk crystal, in VASP (3 atoms): 90 s on 16 vCPUs (Intel Xeon).", "PBEsol relaxation of a film, in VASP, which ended unfinished (40 atoms): 5,510 s on 32 vCPUs (AMD EPYC).", "r²SCAN relaxation of a molecule, in VASP, 2 runs (2 atoms): 24 to 63 s each on 16 vCPUs (AMD EPYC).", "r²SCAN single point of a molecule, in VASP (2 atoms): 34 s on 16 vCPUs (AMD EPYC).", "PBEsol single point of a film, in VASP (39 atoms): 759 s on 32 vCPUs (AMD EPYC).", "PBEsol relaxation of a molecule, in VASP, 2 runs (2 atoms): 14 to 30 s each on 16 vCPUs (AMD EPYC).", "PBEsol single point of a molecule, in VASP (2 atoms): 14 s on 16 vCPUs (AMD EPYC).", "RPBE single point of a film, in VASP (39 atoms): 849 s on 32 vCPUs (Intel Xeon).", "RPBE relaxation of a molecule, in VASP, 2 runs (2 atoms): 17 to 28 s each on 16 vCPUs (AMD EPYC).", "RPBE single point of a molecule, in VASP (2 atoms): 13 s on 16 vCPUs (AMD EPYC)."]}